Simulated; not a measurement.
{"material": "amorphous SiO₂/largely crystalline HfO₂ with an oxide layer of 50% Ba and 50% Sr", "family": "dipole layers between amorphous silica and largely crystalline hafnia", "design": {"dopant": "Ba", "codopant": "Sr", "share": 50}, "added_cations_1e14_per_cm2": {"Ba": 3.63, "Sr": 3.63}, "method": "Learned potentials made this structure. NEP89 quenched the two films, and PET-MAD relaxed them, and then, with every mass set to 25 u, melted the middle of the stack at 5000 K, held it at 3200 K for 4.5 ps, cooled it to 1400 K in 9 ps and then to 100 K, and relaxed it. r²SCAN at 500 eV (PAW, Γ point, dipole correction) then relaxed it for up to 12 steps, towards 0.12 eV/Å. Atoms tagged 0 stayed where the potentials put them, and those tagged 2 moved as one body. The undoped stacks' and crystalline oxides' values were calculated beforehand in the DFT code, with the same PAW files. A threshold shift is the vacuum step of a blank, which is the same stack with a layer of HfO₂, less this stack's.", "check_against_measurements": "This method missed its check: for six elements, differences between mean shifts were 0.32 V off, where 0.25 was allowed and predicting no change gives 0.44. That supports a large change's direction, and not its size. The other quantities are unchecked. No measured shift was compared for Ba. Measured with Sr alone, in other stacks: the most negative of five caps of unknown dose (Kirsch et al., Applied Physics Letters, 2008), whose shifts were 0.25 to 0.6 V in size (Sivasubramani et al., VLSI Symposium 2007).", "limits": "There is no silicon channel, gate metal or fixed charge, and the layer was put at the interface by hand. The potentials have no explicit long-range electrostatics. PET-MAD's energies favour large dipoles more than r²SCAN's do, so it probably exaggerates differences between layers. The slab's free faces can set its gap. The melt's height is fixed by an assumed volume for each oxide, which the added thickness mostly repeats.", "note": "This is one small glass. Its step scatters from glass to glass by 0.6 to 1.2 V, depending on the layer, so only the mean of many is a prediction. A state's shares are as the DFT code divides it among the atoms, and another division would give other shares.", "zero_of_the_shifts": "The blank only adds HfO₂ to HfO₂, which should shift nothing, yet its vacuum step lies 0.26 ± 0.05 V from that of the stack with no layer, for an unknown cause. So the zero of these shifts is unsure by about that much, and those from the blank were mostly more negative than the measured ones.", "threshold_shift_of_all_cells_V": {"mean": -1.174, "standard_error": 0.09, "cells": 127, "mean_from_the_stack_with_no_layer": -0.912}, "r2SCAN": {"vacuum_step_hafnia_less_silica_eV": -1.164, "slab_gap_eV": 3.686, "highest_filled_state_shares": {"O": 0.89, "Si": 0.01, "Hf": 0.0, "Ba": 0.05, "Sr": 0.05}, "lowest_empty_state_shares": {"O": 0.48, "Si": 0.01, "Hf": 0.46, "Ba": 0.02, "Sr": 0.03}, "threshold_shift_V": -0.694, "largest_force_left_eV_per_angstrom": 0.103, "dopants": {"Ba": {"effective_coordination_number": 5.14, "oxygen_bond_angstrom": 2.677, "share_of_its_oxygens_on_Si": 0.67, "share_of_its_oxygens_on_Hf": 0.33}, "Sr": {"effective_coordination_number": 5.43, "oxygen_bond_angstrom": 2.547, "share_of_its_oxygens_on_Si": 0.57, "share_of_its_oxygens_on_Hf": 0.48}}, "Si_O_Si_bridges": 41, "oxygens_on_one_Si": 14, "O_O_bonds": 0}, "structure_from_the_learned_potentials": {"cell_angstrom": [10.5, 10.5, 29.0], "elements": "O O Si O Si O O O O O Si Si O O O O O O O Si O O Si O O O O O Si O O O O Si O Si O Si O O Si O O O Si O O O Si O Si Si Si Si Si O O O O O O O O O Si Si Si Si O Si O Si Hf O O O Hf Hf O O O O O O Hf Hf O O O O O O O O O O O O O O O Hf Hf O O Hf Hf O O Hf Hf O O O Hf O O Hf Hf Hf O Hf O O O O O Hf O O Hf Hf O Hf O O O O Hf Hf O O Hf Hf O Ba Sr O Ba Ba O Ba Sr Sr O Sr O O O O", "tags": "0001001101111000001110110011010100000101011001001011111111001111100000001122122121212221211112212222221121111222212211221121211222112111121211121111111111111111", "positions_angstrom": [[3.497, 2.172, 6.159], [4.709, 10.22, 8.486], [0.591, 2.062, 8.521], [7.401, 2.583, 9.157], [2.102, 1.363, 6.17], [1.678, 7.81, 5.062], [0.861, 2.075, 10.127], [3.377, 10.461, 11.006], [9.574, 1.588, 8.178], [8.493, 0.611, 10.494], [6.028, 3.397, 9.054], [0.153, 5.757, 11.56], [3.092, 0.802, 14.171], [1.025, 2.388, 5.504], [9.637, 4.157, 6.252], [4.038, 8.484, 5.714], [7.383, 0.137, 8.129], [5.687, 0.768, 6.319], [4.556, 4.795, 12.746], [4.097, 4.558, 11.195], [10.493, 6.012, 9.957], [10.448, 8.305, 8.794], [4.656, 10.104, 10.158], [2.816, 3.594, 11.11], [1.365, 6.654, 7.442], [8.922, 6.267, 7.873], [8.258, 7.459, 10.127], [2.353, 7.891, 9.718], [2.509, 8.99, 5.82], [4.88, 8.449, 10.387], [2.26, 10.498, 5.294], [9.339, 8.672, 12.275], [4.19, 7.248, 8.09], [8.236, 1.189, 8.996], [9.948, 6.637, 5.527], [6.011, 10.142, 7.461], [7.526, 5.428, 5.833], [3.909, 7.376, 9.681], [5.747, 3.474, 6.234], [1.87, 5.622, 17.402], [4.978, 2.168, 6.774], [7.004, 7.37, 12.611], [1.282, 6.592, 12.281], [4.911, 2.234, 8.417], [9.001, 5.64, 6.381], [2.722, 3.656, 14.132], [5.216, 6.1, 6.194], [1.629, 1.094, 7.718], [1.352, 2.963, 11.398], [0.963, 3.523, 7.881], [4.062, 4.58, 14.346], [9.484, 7.019, 9.172], [5.412, 9.893, 16.926], [2.195, 2.103, 14.169], [8.357, 7.533, 11.783], [3.938, 5.956, 10.431], [3.817, 5.932, 15.126], [7.465, 2.457, 12.034], [6.573, 4.87, 8.287], [2.074, 9.091, 7.372], [5.854, 9.113, 15.621], [5.926, 0.36, 10.917], [0.291, 4.125, 11.741], [1.268, 2.007, 12.745], [7.316, 0.905, 11.657], [6.244, 4.941, 6.68], [4.938, 7.596, 6.722], [1.471, 7.997, 8.368], [6.199, 8.6, 6.994], [1.042, 6.544, 5.843], [1.518, 5.007, 5.559], [0.704, 3.779, 6.279], [10.092, 9.518, 19.587], [3.275, 3.299, 17.473], [6.431, 6.416, 22.123], [9.931, 3.893, 21.933], [6.399, 3.935, 19.83], [8.181, 5.301, 22.415], [8.177, 9.18, 23.869], [6.576, 7.558, 19.125], [6.431, 3.892, 21.931], [0.546, 9.082, 14.806], [2.93, 6.415, 22.125], [8.164, 10.282, 20.133], [4.68, 5.302, 22.415], [1.179, 0.053, 22.401], [8.184, 6.741, 23.935], [4.689, 0.786, 16.471], [9.93, 1.172, 22.115], [1.236, 2.153, 15.52], [2.923, 7.341, 19.512], [6.825, 4.784, 17.997], [4.801, 4.974, 20.177], [4.678, 9.181, 23.873], [4.68, 6.74, 23.938], [10.409, 4.6, 15.668], [6.428, 9.144, 21.92], [4.679, 3.927, 23.884], [9.931, 6.418, 22.113], [4.678, 1.485, 23.93], [9.931, 9.147, 21.918], [6.431, 7.89, 23.506], [2.92, 9.362, 19.621], [4.682, 10.243, 20.338], [2.93, 9.142, 21.919], [6.362, 9.387, 19.738], [9.958, 3.862, 19.814], [9.737, 0.084, 17.931], [1.215, 8.758, 18.393], [1.179, 5.301, 22.414], [9.931, 7.889, 23.5], [1.181, 3.927, 23.886], [1.18, 1.484, 23.932], [5.282, 2.474, 18.956], [2.93, 7.89, 23.506], [2.929, 1.168, 22.114], [9.655, 7.59, 19.324], [5.222, 2.611, 16.817], [9.93, 2.634, 23.513], [6.43, 2.634, 23.512], [9.892, 5.16, 18.288], [8.275, 1.396, 18.143], [8.179, 3.927, 23.888], [8.166, 5.149, 20.281], [2.928, 3.891, 21.93], [1.163, 3.008, 19.061], [9.635, 2.801, 17.388], [4.678, 0.052, 22.399], [1.175, 6.74, 23.935], [6.43, 1.168, 22.117], [8.501, 4.428, 16.393], [1.057, 3.698, 16.988], [8.18, 1.485, 23.934], [3.146, 2.527, 19.316], [2.866, 0.776, 18.689], [5.119, 3.626, 15.123], [0.935, 5.312, 20.346], [1.179, 9.18, 23.872], [1.123, 6.665, 18.891], [8.18, 0.055, 22.4], [6.714, 10.364, 17.913], [1.213, 10.332, 20.372], [8.144, 6.444, 18.601], [2.93, 2.634, 23.509], [7.225, 2.369, 16.712], [8.385, 8.575, 14.747], [1.531, 10.369, 16.466], [8.309, 6.485, 16.624], [9.149, 2.097, 13.948], [1.303, 6.67, 14.825], [7.938, 4.149, 14.619], [1.177, 9.473, 12.099], [4.44, 6.358, 17.835], [7.067, 4.776, 12.548], [7.4, 0.133, 13.084], [5.052, 9.964, 13.401], [4.495, 9.043, 18.003], [9.146, 6.051, 12.156], [5.405, 3.866, 10.483], [8.26, 2.599, 19.723]]}, "structure_after_r2SCAN": {"cell_angstrom": [10.5, 10.5, 29.0], "elements": "O O Si O Si O O O O O Si Si O O O O O O O Si O O Si O O O O O Si O O O O Si O Si O Si O O Si O O O Si O O O Si O Si Si Si Si Si O O O O O O O O O Si Si Si Si O Si O Si Hf O O O Hf Hf O O O O O O Hf Hf O O O O O O O O O O O O O O O Hf Hf O O Hf Hf O O Hf Hf O O O Hf O O Hf Hf Hf O Hf O O O O O Hf O O Hf Hf O Hf O O O O Hf Hf O O Hf Hf O Ba Sr O Ba Ba O Ba Sr Sr O Sr O O O O", "tags": "0001001101111000001110110011010100000101011001001011111111001111100000001122122121212221211112212222221121111222212211221121211222112111121211121111111111111111", "positions_angstrom": [[3.497, 2.172, 6.159], [4.709, 10.22, 8.486], [0.591, 2.062, 8.521], [7.417, 2.59, 9.132], [2.102, 1.363, 6.17], [1.678, 7.81, 5.062], [0.854, 2.06, 10.114], [3.209, 10.624, 10.755], [9.574, 1.588, 8.178], [8.451, 0.588, 10.482], [6.042, 3.388, 9.026], [0.186, 5.674, 11.529], [3.278, 0.499, 13.952], [1.025, 2.388, 5.504], [9.637, 4.157, 6.252], [4.038, 8.484, 5.714], [7.383, 0.137, 8.129], [5.687, 0.768, 6.319], [4.616, 4.708, 12.693], [4.137, 4.541, 11.15], [10.488, 5.958, 9.935], [10.448, 8.305, 8.794], [4.559, 10.176, 10.129], [2.834, 3.618, 11.029], [1.365, 6.654, 7.442], [8.922, 6.267, 7.873], [8.286, 7.442, 10.133], [2.338, 7.842, 9.715], [2.509, 8.99, 5.82], [4.762, 8.507, 10.466], [2.26, 10.498, 5.294], [9.454, 8.636, 12.256], [4.19, 7.248, 8.09], [8.236, 1.189, 8.996], [9.948, 6.637, 5.527], [6.011, 10.142, 7.461], [7.526, 5.428, 5.833], [3.904, 7.382, 9.68], [5.747, 3.474, 6.234], [2.232, 5.255, 17.183], [4.978, 2.168, 6.774], [7.057, 7.399, 12.579], [1.375, 6.462, 12.204], [4.911, 2.234, 8.417], [9.001, 5.64, 6.381], [2.974, 3.373, 14.181], [5.216, 6.1, 6.194], [1.629, 1.094, 7.718], [1.417, 2.917, 11.359], [0.963, 3.523, 7.881], [4.283, 4.356, 14.294], [9.503, 7.003, 9.167], [5.74, 9.541, 16.676], [2.419, 1.822, 14.03], [8.436, 7.524, 11.777], [4.007, 5.974, 10.443], [4.069, 5.708, 15.079], [7.421, 2.395, 12.02], [6.573, 4.87, 8.287], [2.074, 9.091, 7.372], [6.206, 8.668, 15.443], [5.858, 0.327, 10.922], [0.31, 4.04, 11.738], [1.44, 1.92, 12.662], [7.259, 0.855, 11.634], [6.244, 4.941, 6.68], [4.938, 7.596, 6.722], [1.471, 7.997, 8.368], [6.199, 8.6, 6.994], [1.042, 6.544, 5.843], [1.518, 5.007, 5.559], [0.704, 3.779, 6.279], [10.482, 9.212, 19.268], [3.623, 2.893, 17.167], [6.823, 6.071, 21.83], [10.323, 3.548, 21.641], [6.79, 3.612, 19.543], [8.572, 4.956, 22.123], [8.568, 8.835, 23.576], [6.946, 7.261, 18.838], [6.823, 3.547, 21.639], [0.867, 8.775, 14.647], [3.322, 6.071, 21.832], [8.548, 9.976, 19.839], [5.072, 4.957, 22.122], [1.571, -0.292, 22.108], [8.576, 6.396, 23.643], [5.061, 0.425, 16.139], [10.322, 0.828, 21.822], [1.455, 1.77, 15.369], [3.275, 7.009, 19.257], [7.24, 4.496, 17.732], [5.202, 4.658, 19.9], [5.07, 8.836, 23.58], [5.072, 6.396, 23.646], [10.75, 4.208, 15.433], [6.819, 8.799, 21.627], [5.07, 3.582, 23.592], [10.322, 6.074, 21.821], [5.07, 1.14, 23.637], [10.322, 8.802, 21.625], [6.823, 7.546, 23.213], [3.292, 9.019, 19.351], [5.066, 9.922, 20.043], [3.322, 8.797, 21.626], [6.755, 9.071, 19.486], [10.309, 3.518, 19.498], [10.052, -0.242, 17.609], [1.581, 8.429, 18.102], [1.571, 4.956, 22.121], [10.322, 7.544, 23.208], [1.573, 3.582, 23.593], [1.572, 1.14, 23.639], [5.663, 2.17, 18.623], [3.322, 7.545, 23.214], [3.321, 0.823, 21.821], [10.025, 7.289, 19.08], [5.584, 2.256, 16.507], [10.322, 2.29, 23.221], [6.822, 2.289, 23.219], [10.27, 4.887, 18.028], [8.613, 1.078, 17.909], [8.571, 3.582, 23.595], [8.549, 4.83, 19.999], [3.32, 3.547, 21.638], [1.57, 2.669, 18.834], [9.979, 2.548, 17.34], [5.07, -0.293, 22.107], [1.567, 6.395, 23.643], [6.822, 0.824, 21.825], [8.865, 4.172, 16.186], [1.429, 3.351, 16.767], [8.572, 1.14, 23.641], [3.524, 2.156, 19.026], [3.245, 0.419, 18.384], [5.469, 3.446, 14.918], [1.304, 4.959, 20.062], [1.57, 8.835, 23.579], [1.48, 6.328, 18.64], [8.572, -0.29, 22.108], [7.04, 10.035, 17.644], [1.591, 10.016, 20.075], [8.527, 6.158, 18.368], [3.322, 2.289, 23.217], [7.605, 2.02, 16.415], [8.784, 8.437, 14.785], [2.031, 10.05, 16.203], [8.738, 6.232, 16.388], [9.315, 1.86, 13.731], [1.525, 6.367, 14.726], [8.257, 3.966, 14.425], [1.378, 9.302, 12.058], [4.812, 6.051, 17.582], [7.141, 4.686, 12.539], [7.457, 0.013, 13.0], [5.438, 9.254, 13.188], [4.783, 8.712, 17.718], [9.202, 6.035, 12.158], [5.433, 3.851, 10.448], [8.57, 2.259, 19.51]]}, "run_times": ["melt and quench of 2 cells with the learned potential PET-MAD, 64 runs (160 atoms): 2,020 to 5,320 s each on 4 vCPUs (AMD EPYC, Intel Xeon).", "r²SCAN relaxation, 127 runs (160 atoms): 115 to 1,219 s each on 16 vCPUs (AMD EPYC, Intel Xeon).", "HSE06 single point, 4 runs (160 atoms): 393 to 486 s each on 16 vCPUs (AMD EPYC)."]}